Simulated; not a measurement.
{"formula": "V11FeB8", "space_group": "P2/m", "property": "magnetic ground state among collinear orders", "method": {"name": "r²SCAN", "program": "dft", "known_error": "On metals of V to Ni other than oxides and halides in our tests, it told rightly whether a magnet has a net moment or is an antiferromagnet in 82 of 96, made strong magnets' net moments 14% too large on average, and gave moments to 13 of 22 that have no magnetic order. Its competing phases and elements may have used any of our builds. Put on one zero, their energies agreed within 0.13 meV per atom in nine of ten, but about one magnetic run in fifty ended in another state."}, "notes": ["The moments are spins alone, and a site's is that within a sphere whose radius is about 0.4 of its atom's shortest bond.", "A label such as V1 counts that element's sites, in the structure's order.", "The polarisation is averaged over about 0.1 eV.", "Moments that are too large can reverse the polarisation's sign, as they do in iron.", "r²SCAN puts the magnetic metals Cr, Fe and Co too low in energy beside many of their compounds, so one that has been made can seem unstable, most of all where that element is among its competing phases.", "In our tests r²SCAN made most magnetic metals' net moments too large, a few by over half. A weak moment can be several times too large, and even a large one may not be real."], "caution": "Some of these results are doubtful; see the notes after them.", "structure": {"cell": {"a": 5.679, "b": 3.006, "c": 11.341, "beta": 90.02}, "sites": [["V", "1a", 0, 0, 0], ["V", "2m", 0.4996, 0, 0.749], ["V", "2n", 0.1779, 0.5, 0.3407], ["V", "2n", 0.1781, 0.5, 0.8382], ["V", "2n", 0.3217, 0.5, 0.0897], ["V", "2n", 0.3209, 0.5, 0.5879], ["Fe", "1c", 0, 0, 0.5], ["B", "2m", 0.1107, 0, 0.6927], ["B", "2m", 0.1114, 0, 0.1961], ["B", "2m", 0.3899, 0, 0.4445], ["B", "2m", 0.3888, 0, 0.9443]], "relaxed_in": "r²SCAN", "starting_structure": "a calculated one from the Materials Project"}, "values": {"magnetic_order": "ferromagnetic", "kind_of_order_is_decided_in_this_method": false, "net_moment_μB_per_formula_unit": 1.89, "magnetisation_T": 0.11, "site_moments_μB": {"V1": -0.03, "V2": 0.04, "V3": -0.07, "Fe": 2.19}, "spin_polarisation_at_fermi_level_percent": 29, "list_of_orders": [{"order": "parallel spins", "energy_meV_per_magnetic_atom": 0}, {"order": "spins opposed in none of the Fe–Fe pairs at 3.01 Å, none at 5.68 Å and all at 11.34 Å", "energy_meV_per_magnetic_atom": 2.6}, {"order": "spins opposed in half of the Fe–Fe pairs at 3.01 Å, none at 5.68 Å and none at 11.34 Å", "energy_meV_per_magnetic_atom": 2.7}, {"order": "spins opposed in half of the Fe–Fe pairs at 3.01 Å, all at 5.68 Å and all at 11.34 Å", "energy_meV_per_magnetic_atom": 5.4}, {"order": "spins opposed in all of the Fe–Fe pairs at 3.01 Å, none at 5.68 Å and none at 11.34 Å", "energy_meV_per_magnetic_atom": 50}]}, "ground_state": {"method": "r²SCAN", "program": "dft", "energy_above_hull_meV_per_atom": 18}, "notes_on_the_results": {"notes": ["By their coarse meshes of k-points, the list's energies can be several meV off.", "The magnetic order is undecided, since the lowest states are too close to rank with confidence. One of them has opposed spins and no net moment, and the values are for another.", "No state is clearly lower than this one, of those found from 25 collinear starts. The list's distances and energies, per Fe, are from rougher runs with fewer k-points, on the structure relaxed from parallel spins. With the two compared states relaxed and with the full k-points, the best other state (spins opposed in half of the pairs at 3.01 Å, none at 5.68 Å and none at 11.34 Å) lies 0.8 meV per Fe lower. That is so slight that parallel spins are shown by convention. The list leaves out further states, from +21 up.", "By our own fit to the orders' energies, the couplings compete. So a non-collinear order, which this search leaves out, is likely to be lower."]}}